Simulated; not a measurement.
{"formula": "BaMgGeS4", "space_group": "P2_1/m", "property": "relaxed structure and formation energy", "method": {"name": "r²SCAN+rVV10", "program": "dft"}, "notes": ["A learned potential took the relaxation's first steps, and DFT finished it. No distortion of lower symmetry was looked for, except any that an order of spins or orbitals brings, so the crystal may be unstable against one.", "The hull is built from a list of measured and predicted phases of these elements, in the same method. Most of those were relaxed by a learned potential and then loosely by DFT, which in a few left the potential's cell as it was.", "A label such as S1 counts that element's sites, in the structure's order.", "The formation energy is relative to bcc Ba, hcp Mg, diamond Ge and orthorhombic S₈.", "The gap in r²SCAN+rVV10 is typically 20 to 30% too narrow, by our tests."], "structure": {"cell": {"a": 6.119, "b": 6.819, "c": 8.376, "beta": 105.5}, "sites": [["Ba", "2e", 0.2375, 0.25, 0.0604], ["Mg", "2e", 0.1613, 0.25, 0.5135], ["Ge", "2e", 0.7696, 0.25, 0.6802], ["S", "2e", 0.5223, 0.25, 0.4395], ["S", "2e", 0.6609, 0.25, 0.9086], ["S", "4f", 0.0261, 0.0074, 0.7102]], "relaxed_in": "r²SCAN+rVV10", "before_relaxation": {"source": "a calculated one from the Alexandria database", "space_group": "P2_1/m", "cell": {"a": 6.244, "b": 6.941, "c": 8.446, "beta": 104.9}, "sites": [["Ba", "2e", 0.234, 0.25, 0.057], ["Mg", "2e", 0.1542, 0.25, 0.5122], ["Ge", "2e", 0.7622, 0.25, 0.6807], ["S", "2e", 0.5143, 0.25, 0.4444], ["S", "2e", 0.6661, 0.25, 0.9147], ["S", "4f", 0.0183, 0.0104, 0.7085]]}}, "values": {"formation_energy_eV_per_atom": -1.376, "energy_above_hull_meV_per_atom": 84, "cohesive_energy_eV_per_atom": 4.29, "band_gap_eV": 2.17, "gap_is_direct": false, "least_direct_gap_eV": 2.28, "density_g_per_cm3": 3.57, "volume_Å3_per_atom": 24.06, "magnetic_order": "none", "dimensions_of_bonding": 3, "is_polar": false, "nearest_neighbours_Å": {"Ge–S": 2.17, "Mg–S": 2.45, "Ba–S": 3.18}, "neighbours": {"Ba": "9 S at 3.18 to 3.46 Å", "Mg": "5 S (1 at 2.45, 2 at 2.60 and 2 at 2.62 Å) [distorted MgS₅ square pyramid]", "Ge": "4 S (1 at 2.17, 1 at 2.19 and 2 at 2.25 Å) [GeS₄ tetrahedron, angles 95 to 121°]", "S1": "1 Ge at 2.17 Å, 1 Mg at 2.45 Å and 1 Ba at 3.19 Å", "S2": "1 Ge at 2.19 Å and 4 Ba (1 at 3.18, 1 at 3.42 and 2 at 3.46 Å)", "S3": "1 Ge at 2.25 Å, 2 Mg at 2.60 and 2.62 Å and 2 Ba at 3.31 and 3.32 Å"}, "shortest_distances_of_other_pairs_Å": {"Mg–Ge": 3.08, "Ba–Ge": 3.67, "Mg–Mg": 3.92, "Ba–Mg": 3.95}, "lowest_mixture_of_other_formulas": [{"formula": "Ba2GeS4", "space_group": "P2_1/m", "share_of_atoms": 0.5, "formation_energy_eV_per_atom": -1.738, "structure_is_by_analogy": true}, {"formula": "Mg2GeS4", "space_group": "Pnma", "share_of_atoms": 0.5, "formation_energy_eV_per_atom": -1.181, "structure_is_from": "the Materials Project"}], "energy_above_that_mixture_meV_per_atom": 84}, "notes_on_the_results": {"notes": ["Through its 9 S, Ba shares faces with 2 Ba, 1 Mg and 1 Ge, edges with 2 Ba, 1 Mg and 2 Ge, and corners with 4 Ba, 4 Mg and 2 Ge. Through its 5 S, Mg shares a face with 1 Ba, edges with 1 Ba, 2 Mg and 1 Ge, and corners with 4 Ba and 3 Ge. Through its 4 S, Ge shares a face with 1 Ba, edges with 2 Ba and 1 Mg, and corners with 2 Ba and 3 Mg.", "Another structure of this formula, one built by analogy with a form of BaCdGeS₄, in space group Fdd2, lies 74 meV per atom below the crystal. That structure has a formation energy of −1.449 eV per atom and 25.9 Å³ per atom, and is listed with 56 atoms in its primitive cell. On its own mesh of k-points, that structure's gap is 3.1 eV in r²SCAN+rVV10.", "The Ba₂GeS₄ in the mixture lies 16 meV per atom below a measured form, which is in space group Pnma (COD 1538526).", "No moments survive from a start with parallel spins.", "The band gap is indirect, from Γ to the zone-boundary point k = (0.5, 0, 0). The least direct gap lies at the zone-boundary point k = (0.5, 0, 0). Here k is in the reciprocal axes of the conventional cell."], "on_the_method": {"known_error": "On compounds with a large volume per atom in our tests, it missed measured formation enthalpies by 0.06 eV per atom and volumes by 1.7% on average. Its competing phases and elements may have used any of our builds. Put on one zero, their energies agreed within 0.13 meV per atom in nine of ten, but about one magnetic run in fifty ended in another state."}}, "run_times": {"relaxation_and_ground_state": ["The learned potential PET-MAD, first guess at the structure, which DFT may not use (14 atoms): 15 s on 4 vCPUs (AMD EPYC).", "r²SCAN+rVV10 single point (14 atoms, 30 k-points, spin-polarised): 18 s on 4 vCPUs (AMD EPYC).", "r²SCAN+rVV10 single point (14 atoms, 120 k-points): 8 s on 16 vCPUs (AMD EPYC).", "r²SCAN+rVV10 relaxation (14 atoms, 30 k-points, 7 steps): 14 s on 16 vCPUs (AMD EPYC).", "r²SCAN+rVV10 single point with band energies, 2 runs (14 atoms, 30 k-points): 7 s (bands at 33 k-points) and 9 s (bands at 87 k-points) on 16 vCPUs (AMD EPYC).", "Together these used 12 vCPU-minutes."]}}